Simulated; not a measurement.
{"formula": "ZnBeSe2", "space_group": "P-4m2", "property": "Seebeck coefficient against doping and temperature", "of": {"carriers": "electrons"}, "method": {"name": "Boltzmann equation at a constant relaxation time, on HSE06's bands with spin–orbit coupling, as our own script fitted them to its levels and r²SCAN's", "program": "The DFT code and BoltzTraP2 26.3.1", "known_error": "In our only tests with gaps over 1 eV in r²SCAN, on three oxides and TiCoSb, whose gaps reach 2.2 eV, it fell short of all 14 measured coefficients, typically by a third."}, "notes": ["BoltzTraP2 interpolated the bands from 246 k-points that symmetry leaves distinct, and misses further points near the edges by about 1 meV.", "Each mass is that of one parabolic band with as many electrons and the same conductivity or Seebeck coefficient.", "The values without an axis are for grains of all orientations side by side.", "While one sign of carrier conducts, the coefficient depends on how the relaxation time changes with energy, and not on its length. The second set of values has scattering in proportion to the density of states, which in doped crystals missed measurements by more, nearly always falling short, and sometimes had the wrong sign.", "Doping only moves the Fermi level in the static crystal's bands, which is crude at 10²¹ per cm³. Phonon drag and polarons are left out, and whether the crystal can be so doped or so heated isn't calculated.", "The remaining notes are on the crystal's structure and ground state.", "The gap in r²SCAN is typically 20 to 30% too narrow, by our tests."], "structure": {"cell": {"a": 3.812, "c": 5.469}, "sites": [["Zn", "1a", 0, 0, 0], ["Be", "1c", 0.5, 0.5, 0.5], ["Se", "2g", 0, 0.5, 0.275]], "relaxed_in": "r²SCAN", "starting_structure": "a calculated one from the Open Quantum Materials Database"}, "values": {"net_doping_per_cm3": [1e+18, 1e+19, 1e+20, 1e+21], "seebeck_coefficient_microvolt_per_K": {"300 K": [-406, -232, -114, -35], "600 K": [-555, -362, -190, -72], "900 K": [-630, -434, -247, -108]}, "seebeck_coefficient_with_scattering_by_density_of_states_microvolt_per_K": {"300 K": [-295, -118, -51, -12], "600 K": [-430, -240, -104, -27], "900 K": [-516, -321, -154, -47]}, "seebeck_coefficient_by_axis_microvolt_per_K": {"a": {"300 K": [-392, -216, -106, -35], "600 K": [-541, -348, -182, -71], "900 K": [-621, -424, -241, -106]}, "c": {"300 K": [-488, -306, -137, -36], "600 K": [-600, -402, -210, -74], "900 K": [-654, -456, -262, -110]}}, "conductivity_over_relaxation_time_1e18_per_ohm_m_s": {"300 K": [0.091, 0.87, 7.5, 61], "600 K": [0.077, 0.76, 7.2, 61], "900 K": [0.071, 0.71, 6.9, 60]}, "conductivity_over_relaxation_time_by_axis_1e18_per_ohm_m_s": {"a": {"300 K": [0.12, 1.1, 8.2, 62], "600 K": [0.087, 0.86, 7.6, 61], "900 K": [0.076, 0.75, 7.1, 61]}, "c": {"300 K": [0.04, 0.44, 6.2, 60], "600 K": [0.057, 0.58, 6.3, 60], "900 K": [0.061, 0.61, 6.3, 60]}}, "fermi_level_above_the_conduction_band_bottom_eV": {"300 K": [-0.05, 0.02, 0.12, 0.38], "600 K": [-0.17, -0.05, 0.09, 0.37], "900 K": [-0.33, -0.15, 0.04, 0.35]}, "conductivity_mass_in_electron_masses": {"300 K": [0.31, 0.32, 0.37, 0.46], "600 K": [0.36, 0.37, 0.39, 0.46], "900 K": [0.4, 0.4, 0.41, 0.47]}, "seebeck_mass_in_electron_masses": {"300 K": [0.51, 0.58, 0.91, 1.2], "600 K": [0.81, 0.83, 0.95, 1.2], "900 K": [0.96, 0.97, 1.0, 1.3]}, "highest_power_factor_over_relaxation_time_1e10_W_per_m_K2_s": {"300 K": 10, "600 K": 32, "900 K": 70}, "doping_at_that_power_factor_per_cm3": {"300 K": 1e+20, "600 K": 1e+21, "900 K": 1e+21}, "seebeck_coefficient_at_that_power_factor_microvolt_per_K": {"300 K": -98, "600 K": -72, "900 K": -108}, "with_a_coefficient_of_at_least_100_microvolt_per_K": {"highest_power_factor_over_relaxation_time_1e10_W_per_m_K2_s": {"300 K": 10, "600 K": 30}, "doping_at_that_power_factor_per_cm3": {"300 K": 1e+20, "600 K": 4e+20}, "seebeck_coefficient_at_that_power_factor_microvolt_per_K": {"300 K": -102, "600 K": -113}}, "gap_of_these_bands_eV": 3.36}, "ground_state": {"method": "r²SCAN", "program": "dft", "energy_above_hull_meV_per_atom": 27, "magnetic_order": "none"}, "notes_on_the_results": {"notes": ["The bands are r²SCAN's, corrected by a fit to HSE06's own levels at 63 k-points. Near the edges the fit misses a point that is left out of it by about 5 meV, on average.", "The bands have a gap of 3.36 eV, against a gap of 2.89 eV in r²SCAN with spin–orbit coupling.", "Within 0.3 eV of their bottom, the conduction bands have minima at Γ (one valley), at M (one valley, 0.06 eV higher), at M (one valley, 0.08 eV higher) and at Γ (one valley, 0.11 eV higher). Valleys with a barrier of under 15 meV between them count as one.", "The highest power factor is sought among the dopings of 10¹⁷ to 10²¹ per cm³ that give the coefficient the carriers' own sign, and leave the Fermi level within 0.5 eV of the gap. At 600 and 900 K it is still rising at one of those limits. At 300 and 600 K its coefficient is under 100 μV/K in size, so the carriers' own conduction of heat would leave a poor thermoelectric."]}, "run_times": {"this_property": ["r²SCAN+SOC single point with band energies, 6 runs (4 atoms, 108 k-points): from 9 s (bands at 15 k-points) to 43 s (bands at 70 k-points) on 4 vCPUs (Intel Xeon), summing to 2.1 min.", "r²SCAN+SOC single point with band energies (4 atoms, 108 k-points, bands at 122 k-points): 8 s on 16 vCPUs (Intel Xeon).", "Gaussian-process model of a hybrid's correction to the bands, 3 runs: 1 to 2 s each on 4 vCPUs (AMD EPYC), summing to 4 s.", "HSE06+SOC single point with band energies, 2 runs (4 atoms, 64 k-points, light settings): 25 s (bands at 28 k-points) and 27 s (bands at 20 k-points) on 16 vCPUs (Intel Xeon).", "BoltzTraP2, band interpolation and Boltzmann transport (4 atoms, 12 bands, 246 irreducible k-points): 19 s on 4 vCPUs (AMD EPYC).", "BoltzTraP2, band interpolation and search for valleys (4 atoms, 12 bands, 246 irreducible k-points): 18 s on 4 vCPUs (AMD EPYC).", "Together these used 27 vCPU-minutes."]}}